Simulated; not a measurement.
{"formula": "ZrB12", "space_group": "Fm-3m", "property": "the elastic constants, and the bulk, shear and Young's moduli", "method": {"name": "small strains, starting from the crystal as relaxed in vdW-DF-cx", "program": "VASP 6.6.1", "run_in": "vdW-DF-cx", "as_run": ["VASP strained the relaxed crystal, in vdW-DF-cx."], "in_general": "The cell is strained slightly along each independent direction, its atoms are relaxed, and the elastic constants are read from the stresses, in the ground state's own method and magnetic order. The moduli are Hill's means for a dense polycrystal at 0 K. They say how a perfect crystal gives at first, and nothing of when it yields or breaks. Our DFT code, VASP or ABINIT gives the forces and stresses, and our own scripts fit the constants to them. Outside our DFT code they also relax the atoms, and they correct VASP's stress for its cutoff."}, "notes": ["VASP strained the relaxed crystal, in vdW-DF-cx."], "values": {"bulk_modulus_in_GPa": 233, "shear_modulus_in_GPa": 203, "Young's_modulus_in_GPa": 472}, "structure": {"cell": {"a": 7.402}, "sites": [["Zr", "4a", 0, 0, 0], ["B", "48i", 0.5, 0.1697, 0.1697]], "relaxed_in": "vdW-DF-cx", "starting_structure": "a measured one from the Crystallography Open Database"}, "notes_on_the_results": {"notes": ["Elastic constants in GPa (atoms relaxed under strains of about 2%): C₁₁ = 430, C₁₂ = 134, C₄₄ = 251.", "A polycrystal, by Hill's mean: bulk modulus 233 GPa, shear modulus 203 GPa, Young's modulus 472 GPa, Poisson's ratio 0.16."]}, "run_times": {"this_calculation": ["The learned potential PET-OMat, finite-difference Hessian to precondition DFT's relaxation, 2 runs (13 atoms): 13 s each on 4 vCPUs (AMD EPYC).", "VASP, vdW-DF-cx relaxation in a fixed cell for the elastic constants, 2 runs (13 atoms, 11×11×11 k-mesh, 3 steps): 4.7 to 6.8 min each on 16 vCPUs.", "Together these used 3.1 vCPU-hours."]}}